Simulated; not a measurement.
{"series": "on α-cristobalite SiO₂(101) with 4.9 single silanols per nm²: first AlMe₂(OiPr) monomer binds at O–H and loses Me as CH₄; and in this step an H atom takes the grafted group's L, as HL", "what_changes": "which ligand L reacts", "about": "These values are gathered from the members' own records, and the series may have further members that aren't given here. A pair of members is compared in the methods that have both. The methods disagree on it if two put it in opposite orders, each by more than any stated margin, and it's otherwise too close to tell if one is within that margin. Signs are counted likewise. A percentage is null where the mean size is within the margin. Agreement between methods doesn't show that they're right.", "quantities": [{"quantity": "the barrier from the lowest earlier minimum on the surface to the saddle, in eV", "methods_and_checks": ["Plane-wave PAW DFT on slabs in the DFT code, with no zero-point terms. A learned potential proposed the structures, r²SCAN+rVV10 converged them, and any other method is a single point on those. This sort of step hasn't been checked against measurements. Where 17 of our saddles' energies from the gas were set against experiments, mostly for small molecules on silicon and metals, r²SCAN+rVV10 was off by 0.38 eV on average (70% of their mean size), and too low in 16. On the same structures the error was 0.30 eV (55%) in rev-vdW-DF2, 0.28 eV (51%) in RPBE. RPBE has no dispersion term, so can put a state that dispersion binds, as it does a large adsorbed molecule, far too high. The methods' agreement is therefore also counted without it."], "members": [{"member": "Me", "r²SCAN+rVV10": 0.72, "HSE06-D3(BJ)": 0.81, "rev-vdW-DF2": 0.6, "RPBE": 0.73}, {"member": "OiPr", "note": "Its radical was aimed by rule.", "r²SCAN+rVV10": 0.86, "HSE06-D3(BJ)": 0.85, "rev-vdW-DF2": 0.68, "RPBE": 0.68, "ωB97M-V": 0.93}]}, {"quantity": "the largest rise on the whole way from the reactants to the products, any desorption included, in eV", "methods_and_checks": ["Plane-wave PAW DFT on slabs in the DFT code, with no zero-point terms. A learned potential proposed the structures, r²SCAN+rVV10 converged them, and any other method is a single point on those. This sort of step hasn't been checked against measurements. Where 17 of our saddles' energies from the gas were set against experiments, mostly for small molecules on silicon and metals, r²SCAN+rVV10 was off by 0.38 eV on average (70% of their mean size), and too low in 16. On the same structures the error was 0.30 eV (55%) in rev-vdW-DF2, 0.28 eV (51%) in RPBE. RPBE has no dispersion term, so can put a state that dispersion binds, as it does a large adsorbed molecule, far too high. The methods' agreement is therefore also counted without it."], "members": [{"member": "Me", "r²SCAN+rVV10": 0.72, "HSE06-D3(BJ)": 0.84, "rev-vdW-DF2": 0.6, "RPBE": 0.83, "ωB97M-V": 1.06}, {"member": "OiPr", "note": "Its radical was aimed by rule.", "r²SCAN+rVV10": 1.08, "HSE06-D3(BJ)": 1.01, "rev-vdW-DF2": 0.86, "RPBE": 0.77, "ωB97M-V": 1.23}], "agreement": {"margin": 0.03, "all methods but RPBE": {"on_each_member's_sign": {"agree": 2, "disagree": 0}, "on_each_pair's_order": {"agree": 1, "disagree": 0}}, "all methods": {"on_each_member's_sign": {"agree": 2, "disagree": 0}, "on_each_pair's_order": {"agree": 0, "disagree": 1}}, "HSE06-D3(BJ) against r²SCAN+rVV10": {"on_each_member's_sign": {"agree": 2, "disagree": 0}, "on_each_pair's_order": {"agree": 1, "disagree": 0}, "mean_difference": 0.025, "mean_absolute_difference_as_percent_of_the_mean_size": 10.6, "mean_absolute_difference_in_changes_between_members_as_percent_of_their_mean_size": 52.8}, "rev-vdW-DF2 against r²SCAN+rVV10": {"on_each_member's_sign": {"agree": 2, "disagree": 0}, "on_each_pair's_order": {"agree": 1, "disagree": 0}, "mean_difference": -0.17, "mean_absolute_difference_as_percent_of_the_mean_size": 18.9, "mean_absolute_difference_in_changes_between_members_as_percent_of_their_mean_size": 27.8}, "ωB97M-V against r²SCAN+rVV10": {"on_each_member's_sign": {"agree": 2, "disagree": 0}, "on_each_pair's_order": {"agree": 1, "disagree": 0}, "mean_difference": 0.245, "mean_absolute_difference_as_percent_of_the_mean_size": 27.2, "mean_absolute_difference_in_changes_between_members_as_percent_of_their_mean_size": 52.8}, "RPBE against r²SCAN+rVV10": {"on_each_member's_sign": {"agree": 2, "disagree": 0}, "on_each_pair's_order": {"agree": 0, "disagree": 1}, "mean_difference": -0.1, "mean_absolute_difference_as_percent_of_the_mean_size": 23.3, "mean_absolute_difference_in_changes_between_members_as_percent_of_their_mean_size": 116.7}}}, {"quantity": "the saddle's energy from the gas, in eV", "methods_and_checks": ["Plane-wave PAW DFT on slabs in the DFT code, with no zero-point terms. A learned potential proposed the structures, r²SCAN+rVV10 converged them, and any other method is a single point on those. This sort of step hasn't been checked against measurements. Where 17 of our saddles' energies from the gas were set against experiments, mostly for small molecules on silicon and metals, r²SCAN+rVV10 was off by 0.38 eV on average (70% of their mean size), and too low in 16. On the same structures the error was 0.30 eV (55%) in rev-vdW-DF2, 0.28 eV (51%) in RPBE. RPBE has no dispersion term, so can put a state that dispersion binds, as it does a large adsorbed molecule, far too high. The methods' agreement is therefore also counted without it."], "members": [{"member": "Me", "r²SCAN+rVV10": 0.66, "HSE06-D3(BJ)": 0.84, "rev-vdW-DF2": 0.55, "RPBE": 0.83, "ωB97M-V": 1.06}, {"member": "OiPr", "note": "Its radical was aimed by rule.", "r²SCAN+rVV10": 0.77, "HSE06-D3(BJ)": 0.84, "rev-vdW-DF2": 0.6, "RPBE": 0.77, "ωB97M-V": 0.97}], "agreement": {"margin": 0.03, "all methods but RPBE": {"on_each_member's_sign": {"agree": 2, "disagree": 0}, "on_each_pair's_order": {"agree": 0, "disagree": 1}}, "all methods": {"on_each_member's_sign": {"agree": 2, "disagree": 0}, "on_each_pair's_order": {"agree": 0, "disagree": 1}}, "HSE06-D3(BJ) against r²SCAN+rVV10": {"on_each_member's_sign": {"agree": 2, "disagree": 0}, "on_each_pair's_order": {"agree": 0, "disagree": 0, "too_close_to_tell": 1}, "mean_difference": 0.125, "mean_absolute_difference_as_percent_of_the_mean_size": 17.5, "mean_absolute_difference_in_changes_between_members_as_percent_of_their_mean_size": 100.0}, "rev-vdW-DF2 against r²SCAN+rVV10": {"on_each_member's_sign": {"agree": 2, "disagree": 0}, "on_each_pair's_order": {"agree": 1, "disagree": 0}, "mean_difference": -0.14, "mean_absolute_difference_as_percent_of_the_mean_size": 19.6, "mean_absolute_difference_in_changes_between_members_as_percent_of_their_mean_size": 54.5}, "ωB97M-V against r²SCAN+rVV10": {"on_each_member's_sign": {"agree": 2, "disagree": 0}, "on_each_pair's_order": {"agree": 0, "disagree": 1}, "mean_difference": 0.3, "mean_absolute_difference_as_percent_of_the_mean_size": 42.0, "mean_absolute_difference_in_changes_between_members_as_percent_of_their_mean_size": 181.8}, "RPBE against r²SCAN+rVV10": {"on_each_member's_sign": {"agree": 2, "disagree": 0}, "on_each_pair's_order": {"agree": 0, "disagree": 1}, "mean_difference": 0.085, "mean_absolute_difference_as_percent_of_the_mean_size": 11.9, "mean_absolute_difference_in_changes_between_members_as_percent_of_their_mean_size": 154.5}}}, {"quantity": "the adsorption energy, in eV", "methods_and_checks": ["Plane-wave PAW DFT on slabs in the DFT code, with no zero-point terms. A learned potential proposed the structures, r²SCAN+rVV10 converged them, and any other method is a single point on those. This sort of step hasn't been checked against measurements. Where 17 of our saddles' energies from the gas were set against experiments, mostly for small molecules on silicon and metals, r²SCAN+rVV10 was off by 0.38 eV on average (70% of their mean size), and too low in 16. On the same structures the error was 0.30 eV (55%) in rev-vdW-DF2, 0.28 eV (51%) in RPBE. RPBE has no dispersion term, so can put a state that dispersion binds, as it does a large adsorbed molecule, far too high. The methods' agreement is therefore also counted without it."], "members": [{"member": "Me", "r²SCAN+rVV10": -0.05, "HSE06-D3(BJ)": 0.03, "rev-vdW-DF2": -0.05, "RPBE": 0.1, "ωB97M-V": 0.12}, {"member": "OiPr", "note": "Its radical was aimed by rule.", "r²SCAN+rVV10": -0.09, "HSE06-D3(BJ)": -0.02, "rev-vdW-DF2": -0.08, "RPBE": 0.09, "ωB97M-V": 0.04}], "agreement": {"margin": 0.03, "all methods but RPBE": {"on_each_member's_sign": {"agree": 0, "disagree": 2}, "on_each_pair's_order": {"agree": 0, "disagree": 0, "too_close_to_tell": 1}}, "all methods": {"on_each_member's_sign": {"agree": 0, "disagree": 2}, "on_each_pair's_order": {"agree": 0, "disagree": 0, "too_close_to_tell": 1}}, "HSE06-D3(BJ) against r²SCAN+rVV10": {"on_each_member's_sign": {"agree": 0, "disagree": 0, "too_close_to_tell": 2}, "on_each_pair's_order": {"agree": 1, "disagree": 0}, "mean_difference": 0.075, "mean_absolute_difference_as_percent_of_the_mean_size": 107.1, "mean_absolute_difference_in_changes_between_members_as_percent_of_their_mean_size": 25.0}, "rev-vdW-DF2 against r²SCAN+rVV10": {"on_each_member's_sign": {"agree": 2, "disagree": 0}, "on_each_pair's_order": {"agree": 0, "disagree": 0, "too_close_to_tell": 1}, "mean_difference": 0.005, "mean_absolute_difference_as_percent_of_the_mean_size": 7.1, "mean_absolute_difference_in_changes_between_members_as_percent_of_their_mean_size": 25.0}, "ωB97M-V against r²SCAN+rVV10": {"on_each_member's_sign": {"agree": 0, "disagree": 2}, "on_each_pair's_order": {"agree": 1, "disagree": 0}, "mean_difference": 0.15, "mean_absolute_difference_as_percent_of_the_mean_size": 214.3, "mean_absolute_difference_in_changes_between_members_as_percent_of_their_mean_size": 100.0}, "RPBE against r²SCAN+rVV10": {"on_each_member's_sign": {"agree": 0, "disagree": 2}, "on_each_pair's_order": {"agree": 0, "disagree": 0, "too_close_to_tell": 1}, "mean_difference": 0.165, "mean_absolute_difference_as_percent_of_the_mean_size": 235.7, "mean_absolute_difference_in_changes_between_members_as_percent_of_their_mean_size": 75.0}}}, {"quantity": "the reaction energy, in eV", "methods_and_checks": ["Plane-wave PAW DFT on slabs in the DFT code, with no zero-point terms. A learned potential proposed the structures, r²SCAN+rVV10 converged them, and any other method is a single point on those. This sort of step hasn't been checked against measurements. Where 17 of our saddles' energies from the gas were set against experiments, mostly for small molecules on silicon and metals, r²SCAN+rVV10 was off by 0.38 eV on average (70% of their mean size), and too low in 16. On the same structures the error was 0.30 eV (55%) in rev-vdW-DF2, 0.28 eV (51%) in RPBE. RPBE has no dispersion term, so can put a state that dispersion binds, as it does a large adsorbed molecule, far too high. The methods' agreement is therefore also counted without it."], "members": [{"member": "Me", "r²SCAN+rVV10": -0.89, "HSE06-D3(BJ)": -0.8, "rev-vdW-DF2": -1.03, "RPBE": -1.13, "ωB97M-V": -0.66}, {"member": "OiPr", "note": "Its radical was aimed by rule.", "r²SCAN+rVV10": 0.99, "HSE06-D3(BJ)": 0.99, "rev-vdW-DF2": 0.77, "RPBE": 0.2, "ωB97M-V": 1.23}], "agreement": {"margin": 0.03, "all methods but RPBE": {"on_each_member's_sign": {"agree": 2, "disagree": 0}, "on_each_pair's_order": {"agree": 1, "disagree": 0}}, "all methods": {"on_each_member's_sign": {"agree": 2, "disagree": 0}, "on_each_pair's_order": {"agree": 1, "disagree": 0}}, "HSE06-D3(BJ) against r²SCAN+rVV10": {"on_each_member's_sign": {"agree": 2, "disagree": 0}, "on_each_pair's_order": {"agree": 1, "disagree": 0}, "mean_difference": 0.045, "mean_absolute_difference_as_percent_of_the_mean_size": 4.8, "mean_absolute_difference_in_changes_between_members_as_percent_of_their_mean_size": 4.8}, "rev-vdW-DF2 against r²SCAN+rVV10": {"on_each_member's_sign": {"agree": 2, "disagree": 0}, "on_each_pair's_order": {"agree": 1, "disagree": 0}, "mean_difference": -0.18, "mean_absolute_difference_as_percent_of_the_mean_size": 19.1, "mean_absolute_difference_in_changes_between_members_as_percent_of_their_mean_size": 4.3}, "ωB97M-V against r²SCAN+rVV10": {"on_each_member's_sign": {"agree": 2, "disagree": 0}, "on_each_pair's_order": {"agree": 1, "disagree": 0}, "mean_difference": 0.235, "mean_absolute_difference_as_percent_of_the_mean_size": 25.0, "mean_absolute_difference_in_changes_between_members_as_percent_of_their_mean_size": 0.5}, "RPBE against r²SCAN+rVV10": {"on_each_member's_sign": {"agree": 2, "disagree": 0}, "on_each_pair's_order": {"agree": 1, "disagree": 0}, "mean_difference": -0.515, "mean_absolute_difference_as_percent_of_the_mean_size": 54.8, "mean_absolute_difference_in_changes_between_members_as_percent_of_their_mean_size": 29.3}}}]}